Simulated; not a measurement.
{"formula": "C16H13NO5", "space_group": "P-1", "property": "relaxed structure and formation energy", "method": {"name": "r²SCAN+rVV10", "program": "dft", "known_error": "On molecular and organic crystals with hydrogen in our tests, none with a Hubbard U, it put 14 formation energies 0.1 eV per atom below their measured enthalpies, and made volumes 5% too small, on average. Its competing phases and elements may have used any of our builds. Put on one zero, their energies agreed within 0.13 meV per atom in nine of ten, but about one magnetic run in fifty ended in another state."}, "notes": ["The hull is built from a list of measured and predicted phases of these elements, in the same method. Most of those were relaxed by a learned potential and then loosely by DFT, which in a few left the potential's cell as it was.", "The formation energy leaves out zero-point energy, which matters with so much hydrogen.", "The cohesive energy is relative to free atoms, and not to free molecules.", "An organic compound can lie far above the hull and still keep, since its bonds change only over high barriers.", "The groups are judged by their atoms' distances, and leave out bonds to metals.", "A label such as C1 counts that element's sites, in the structure's order.", "The formation energy is relative to graphite, H₂ molecules, O₂ molecules and N₂ molecules.", "Our list of phases has no other structure of this formula, so none was compared."], "caution": "Some of these results are doubtful; see the notes after them.", "structure": {"cell": {"a": 8.027, "b": 8.6, "c": 10.47, "alpha": 67.03, "beta": 80.45, "gamma": 75.6}, "sites": [["C", "2i", 0.0074, 0.2939, 0.3325], ["C", "2i", 0.0176, 0.6875, 0.5406], ["C", "2i", 0.0867, 0.6241, 0.792], ["C", "2i", 0.0946, 0.1732, 0.5469], ["C", "2i", 0.1297, 0.7337, 0.8461], ["C", "2i", 0.1492, 0.4461, 0.858], ["C", "2i", 0.1862, 0.0779, 0.4687], ["C", "2i", 0.2336, 0.6707, 0.9559], ["C", "2i", 0.2539, 0.3821, 0.968], ["C", "2i", 0.2966, 0.4942, 0.0168], ["C", "2i", 0.3214, 0.9315, 0.5043], ["C", "2i", 0.371, 0.8616, 0.1832], ["C", "2i", 0.4282, 0.8579, 0.419], ["C", "2i", 0.433, 0.9441, 0.263], ["C", "2i", 0.431, 0.3802, 0.3685], ["C", "2i", 0.4469, 0.3033, 0.5232], ["H", "2i", 0.0826, 0.8712, 0.7981], ["H", "2i", 0.1116, 0.1465, 0.6541], ["H", "2i", 0.1101, 0.5861, 0.5164], ["H", "2i", 0.2392, 0.8432, 0.2219], ["H", "2i", 0.2978, 0.2445, 0.0173], ["H", "2i", 0.266, 0.7604, 0.9923], ["H", "2i", 0.3169, 0.4831, 0.3465], ["H", "2i", 0.3387, 0.8748, 0.615], ["H", "2i", 0.3772, 0.9381, 0.0722], ["H", "2i", 0.3768, 0.4425, 0.1033], ["H", "2i", 0.4518, 0.7331, 0.203], ["H", "2i", 0.4219, 0.2837, 0.3278], ["H", "2i", 0.455, 0.5665, 0.6843], ["O", "2i", 0.0316, 0.6368, 0.2432], ["O", "2i", 0.1308, 0.1512, 0.3373], ["O", "2i", 0.1722, 0.167, 0.8712], ["O", "2i", 0.3555, 0.3735, 0.6002], ["O", "2i", 0.488, 0.077, 0.2073], ["N", "2i", 0.0943, 0.3172, 0.8247]], "relaxed_in": "r²SCAN+rVV10", "before_relaxation": {"source": "a measured one from the Crystallography Open Database", "space_group": "P-1", "cell": {"a": 8.243, "b": 8.717, "c": 10.652, "alpha": 67.91, "beta": 81.73, "gamma": 74.09}, "sites": [["C", "2i", 0.0011, 0.2954, 0.3332], ["C", "2i", 0.0244, 0.6878, 0.5451], ["C", "2i", 0.0902, 0.6237, 0.7915], ["C", "2i", 0.0908, 0.1765, 0.5404], ["C", "2i", 0.1374, 0.7289, 0.8426], ["C", "2i", 0.1458, 0.4491, 0.8577], ["C", "2i", 0.181, 0.0842, 0.4662], ["C", "2i", 0.2373, 0.6639, 0.9524], ["C", "2i", 0.2463, 0.3831, 0.9673], ["C", "2i", 0.2909, 0.4915, 0.014], ["C", "2i", 0.3175, 0.9361, 0.5004], ["C", "2i", 0.3476, 0.8703, 0.1925], ["C", "2i", 0.4205, 0.8656, 0.4191], ["C", "2i", 0.4229, 0.9447, 0.2683], ["C", "2i", 0.4321, 0.3749, 0.3767], ["C", "2i", 0.452, 0.2948, 0.5256], ["H", "2i", 0.1003, 0.8466, 0.8023], ["H", "2i", 0.1044, 0.1481, 0.6368], ["H", "2i", 0.1131, 0.5941, 0.5236], ["H", "2i", 0.2055, 0.9119, 0.2072], ["H", "2i", 0.2842, 0.2547, 0.0203], ["H", "2i", 0.2874, 0.7565, 0.967], ["H", "2i", 0.3243, 0.4472, 0.3568], ["H", "2i", 0.346, 0.8817, 0.5902], ["H", "2i", 0.3679, 0.9365, 0.0912], ["H", "2i", 0.3709, 0.4365, 0.0969], ["H", "2i", 0.4034, 0.7722, 0.2042], ["H", "2i", 0.4349, 0.2991, 0.3348], ["H", "2i", 0.4588, 0.5931, 0.6808], ["O", "2i", 0.0337, 0.6269, 0.2431], ["O", "2i", 0.1272, 0.155, 0.3365], ["O", "2i", 0.1667, 0.1786, 0.8663], ["O", "2i", 0.365, 0.3605, 0.602], ["O", "2i", 0.4832, 0.0647, 0.2128], ["N", "2i", 0.0891, 0.3264, 0.823]]}}, "values": {"formation_energy_eV_per_atom": -0.157, "energy_above_hull_meV_per_atom": 344, "cohesive_energy_eV_per_atom": 5.09, "band_gap_eV": 1.67, "gap_is_direct": false, "least_direct_gap_eV": 1.71, "density_g_per_cm3": 1.55, "volume_Å3_per_atom": 9.18, "magnetic_order": "none", "covalent_groups_of_non_metals_per_formula_unit": {"C16H13NO5": 1}, "dimensions_of_bonding": 0, "is_polar": false, "nearest_neighbours_Å": {"C–H": 1.08, "C–O": 1.22, "O–N": 1.23, "C–C": 1.36}, "neighbours": {"C1, C7 and C16": "1 O at 1.23 to 1.37 Å and 2 C at 1.38 to 1.51 Å", "C2, C4, C5, C8, C9, C10 and C11": "1 H at 1.08 to 1.09 Å and 2 C at 1.36 to 1.41 Å (C–C–C 106 to 129°)", "C3 and C13": "3 C at 1.36 to 1.51 Å", "C6": "2 C at 1.39 and 1.41 Å and 1 N at 1.46 Å", "C12 and C15": "3 H at 1.09 to 1.10 Å and 1 C at 1.49 to 1.51 Å", "C14": "1 O at 1.22 Å and 2 C at 1.49 and 1.51 Å", "H1, H2, H3, H4, H5, H6, H7, H8, H9, H10, H11, H12 and H13": "1 C at 1.08 to 1.10 Å", "O1 and O3": "1 N at 1.23 Å", "O2": "2 C at 1.36 and 1.37 Å (107° apart)", "O4 and O5": "1 C at 1.22 to 1.23 Å", "N": "2 O at 1.23 Å (123° apart) and 1 C at 1.46 Å"}, "lowest_mixture_of_other_formulas": [{"formula": "C", "share_of_atoms": 0.457}, {"formula": "H2O", "space_group": "R-3", "share_of_atoms": 0.343, "formation_energy_eV_per_atom": -1.067, "structure_is_from": "the Materials Project"}, {"formula": "NH3·H2O", "space_group": "Pbca", "share_of_atoms": 0.2, "formation_energy_eV_per_atom": -0.675}], "energy_above_that_mixture_meV_per_atom": 344}, "measured": ["The calculation began from the structure of COD 2010199 (Acta Crystallographica C, 1994, doi:10.1107/S0108270193013277)."], "notes_on_the_results": {"notes": ["DFT reaches this structure both by itself and after a learned potential has taken the relaxation's first steps. No distortion of lower symmetry was looked for, except any that an order of spins or orbitals brings, so the crystal may be unstable against one.", "Its volume ends 6% smaller than in the measured structure from which it began. The calculation leaves out thermal and zero-point expansion.", "The strongest bonds, judged by their lengths, form separate C₁₆H₁₃O₅N groups, and the shortest contact between those is H–H at 2.25 Å. Between atoms other than H it is O–N at 2.85 Å.", "No moments survive from a start with parallel spins.", "The band gap is indirect, from the zone-boundary point k = (0.5, 0, 0.5) to the zone-boundary point k = (0.5, 0, 0). The least direct gap lies at the zone-boundary point k = (0.5, 0, 0). Here k is in the reciprocal axes of the conventional cell.", "In our tests on crystals of molecules, so narrow a gap in r²SCAN+rVV10 was typically 25 to 40% narrower than HSE06's, which may itself be too narrow."]}, "run_times": {"relaxation_and_ground_state": ["The learned potential PET-MAD, first guess at the structure, which DFT may not use (70 atoms): 54 s on 4 vCPUs (AMD EPYC).", "r²SCAN+rVV10 single point, 2 runs (70 atoms, 18 k-points, spin-polarised): 11 to 34 s each on 16 vCPUs.", "r²SCAN+rVV10 relaxation, 5 runs (70 atoms): from 7 s (18 k-points, 2 steps) to 63 s (72 k-points, 2 steps) on 16 vCPUs, summing to 3.0 min.", "r²SCAN+rVV10 single point with band energies, 3 runs (70 atoms, 18 k-points): from 12 s (bands at 15 k-points) to 88 s (bands at 98 k-points) on 16 vCPUs (Intel Xeon), summing to 2.0 min.", "Together these used 96 vCPU-minutes."]}}